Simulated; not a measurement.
{"material": "amorphous SiO₂/largely crystalline HfO₂ with an oxide layer of 50% La and 50% Mo", "family": "dipole layers between amorphous silica and largely crystalline hafnia", "design": {"dopant": "La", "codopant": "Mo", "share": 50}, "added_cations_1e14_per_cm2": {"La": 3.63, "Mo": 3.63}, "method": "Learned potentials made this structure. NEP89 quenched the two films, and PET-MAD relaxed them, and then, with every mass set to 25 u, melted the middle of the stack at 5000 K, held it at 3200 K for 4.5 ps, cooled it to 1400 K in 9 ps and then to 100 K, and relaxed it. r²SCAN at 500 eV (PAW, Γ point, dipole correction) then relaxed it for up to 12 steps, towards 0.12 eV/Å. Atoms tagged 0 stayed where the potentials put them, and those tagged 2 moved as one body. The undoped stacks' and crystalline oxides' values were calculated beforehand in the DFT code, with the same PAW files. A threshold shift is the vacuum step of a blank, which is the same stack with a layer of HfO₂, less this stack's.", "check_against_measurements": "This method missed its check: for six elements, differences between mean shifts were 0.32 V off, where 0.25 was allowed and predicting no change gives 0.44. That supports a large change's direction, and not its size. The other quantities are unchecked. No measured shift was compared for Mo.", "limits": "There is no silicon channel, gate metal or fixed charge, and the layer was put at the interface by hand. The potentials have no explicit long-range electrostatics. PET-MAD's energies favour large dipoles more than r²SCAN's do, so it probably exaggerates differences between layers. The slab's free faces can set its gap. The melt's height is fixed by an assumed volume for each oxide, which the added thickness mostly repeats.", "note": "This is one small glass. Its step scatters from glass to glass by 0.6 to 1.2 V, depending on the layer, so only the mean of many is a prediction. A state's shares are as the DFT code divides it among the atoms, and another division would give other shares.", "zero_of_the_shifts": "The blank only adds HfO₂ to HfO₂, which should shift nothing, yet its vacuum step lies 0.26 ± 0.05 V from that of the stack with no layer, for an unknown cause. So the zero of these shifts is unsure by about that much, and those from the blank were mostly more negative than the measured ones.", "threshold_shift_of_all_cells_V": {"mean": -0.446, "standard_error": 0.066, "cells": 127, "mean_from_the_stack_with_no_layer": -0.179}, "r2SCAN": {"vacuum_step_hafnia_less_silica_eV": -1.795, "slab_gap_eV": 3.248, "highest_filled_state_shares": {"Si": 0.0, "O": 0.95, "Hf": 0.04, "La": 0.01, "Mo": 0.0}, "lowest_empty_state_shares": {"Si": 0.01, "O": 0.4, "Hf": 0.02, "La": 0.02, "Mo": 0.55}, "threshold_shift_V": 0.322, "largest_force_left_eV_per_angstrom": 1.808, "dopants": {"La": {"effective_coordination_number": 5.6, "oxygen_bond_angstrom": 2.44, "share_of_its_oxygens_on_Si": 0.39, "share_of_its_oxygens_on_Hf": 0.57}, "Mo": {"effective_coordination_number": 3.81, "oxygen_bond_angstrom": 1.784, "share_of_its_oxygens_on_Si": 0.29, "share_of_its_oxygens_on_Hf": 0.24}}, "Si_O_Si_bridges": 41, "oxygens_on_one_Si": 14, "O_O_bonds": 0}, "structure_from_the_learned_potentials": {"cell_angstrom": [10.5, 10.5, 30.0], "elements": "Si Si O O O O O Si O O Si O O O Si O O O Si O O Si Si O O O O Si O O O O Si O Si O Si O Si O O O O O Si O Si Si Si O O Si Si O O O O O O Si O O O O O Si O Si Si O Si O O O O Hf O Hf Hf Hf O O O O O O Hf Hf Hf O O O Hf Hf Hf O O O O O Hf O O O O Hf Hf O O Hf O Hf O O O Hf Hf O O O Hf Hf O O Hf O Hf Hf O Hf O Hf O O O O O O O O O O O O O La O O Mo La O O Mo O O O O O La O O O O O O La Mo Mo O O", "tags": "00011101010000001100100100011011000111101101111110000000010110110001011022212212211211211212211211212222111122221212121212111122212211111111222211111111111111111111111111", "positions_angstrom": [[7.484, 8.54, 6.173], [7.099, 0.85, 6.162], [1.597, 6.34, 5.831], [6.111, 9.208, 11.737], [5.089, 6.987, 10.575], [8.397, 0.162, 11.66], [4.735, 9.194, 8.84], [2.139, 9.627, 11.551], [6.748, 2.186, 5.295], [10.014, 2.277, 11.376], [2.865, 2.581, 6.298], [6.34, 3.605, 7.406], [8.898, 7.745, 6.22], [1.711, 3.65, 5.861], [1.023, 4.974, 6.472], [5.766, 0.5, 7.061], [7.744, 7.32, 11.051], [9.375, 1.948, 20.658], [5.43, 6.338, 5.936], [4.28, 2.982, 5.658], [5.848, 1.263, 11.793], [6.027, 9.98, 8.312], [9.657, 0.68, 7.992], [5.831, 0.199, 19.237], [5.428, 6.012, 7.552], [2.886, 7.628, 7.788], [1.308, 4.886, 8.074], [6.259, 7.584, 11.57], [0.988, 6.426, 10.546], [9.919, 5.189, 6.28], [6.723, 0.169, 9.599], [5.08, 3.304, 15.23], [6.574, 5.019, 8.188], [10.076, 2.051, 8.786], [5.82, 3.424, 5.865], [1.66, 3.112, 10.117], [6.797, 0.087, 11.216], [4.149, 5.029, 11.857], [4.716, 10.122, 18.214], [6.456, 7.503, 5.507], [4.128, 2.303, 10.215], [9.963, 4.49, 9.767], [7.07, 8.876, 7.721], [2.178, 8.451, 12.62], [4.804, 5.356, 10.429], [6.242, 4.831, 9.768], [6.382, 7.094, 14.587], [4.252, 1.556, 11.633], [9.876, 0.821, 12.077], [3.097, 2.569, 7.897], [2.08, 8.963, 5.701], [1.762, 10.338, 6.532], [2.645, 7.499, 6.183], [8.332, 1.097, 7.181], [2.472, 10.2, 7.976], [7.482, 9.965, 5.361], [10.321, 6.966, 8.231], [2.352, 8.864, 10.111], [4.007, 6.961, 5.494], [0.475, 5.68, 9.23], [3.268, 0.268, 11.645], [2.395, 1.121, 5.777], [9.494, 9.978, 9.036], [3.682, 4.753, 9.375], [0.201, 0.15, 6.861], [9.241, 6.435, 7.11], [7.943, 5.784, 7.801], [0.039, 2.97, 10.003], [3.154, 8.936, 8.709], [0.58, 10.297, 11.506], [3.104, 3.226, 9.367], [5.884, 4.93, 5.209], [5.578, 4.143, 22.775], [5.58, 7.643, 22.768], [8.105, 0.649, 22.969], [10.373, 7.833, 20.545], [8.102, 7.648, 22.966], [4.321, 0.643, 24.352], [7.794, 0.467, 20.169], [9.571, 4.145, 24.364], [2.851, 7.64, 22.959], [6.534, 8.745, 14.745], [1.745, 6.445, 20.767], [0.331, 0.656, 22.771], [1.8, 2.177, 21.16], [0.668, 4.327, 19.429], [4.323, 4.141, 24.357], [6.132, 4.162, 20.39], [10.023, 9.527, 17.854], [5.611, 2.395, 24.732], [2.954, 5.905, 17.897], [0.327, 4.143, 22.781], [9.571, 7.646, 24.353], [5.767, 7.823, 20.64], [9.807, 4.013, 20.729], [3.172, 2.389, 24.787], [4.2, 3.594, 20.245], [9.602, 8.32, 13.192], [0.363, 9.398, 24.715], [10.025, 0.907, 13.659], [1.74, 9.394, 23.248], [0.329, 7.642, 22.77], [2.855, 0.646, 22.962], [3.172, 9.391, 24.773], [4.762, 0.584, 14.032], [0.47, 0.695, 20.704], [1.849, 1.528, 17.44], [6.515, 7.468, 18.754], [8.422, 5.901, 24.785], [9.575, 0.647, 24.355], [5.582, 0.653, 22.773], [1.735, 2.393, 23.261], [5.268, 0.005, 16.726], [5.611, 9.394, 24.72], [2.654, 1.819, 15.548], [6.987, 5.896, 23.257], [2.782, 8.03, 19.852], [8.103, 4.146, 22.978], [9.634, 8.447, 16.061], [3.173, 5.896, 24.783], [2.67, 4.715, 19.493], [6.99, 9.398, 23.256], [9.171, 5.639, 17.285], [6.976, 9.371, 21.171], [8.147, 6.101, 18.847], [2.67, 4.55, 14.606], [4.32, 7.64, 24.347], [1.735, 5.89, 23.26], [8.424, 9.396, 24.784], [4.94, 6.493, 17.777], [0.362, 5.898, 24.732], [6.987, 2.397, 23.263], [1.576, 9.34, 21.128], [4.194, 9.116, 20.779], [6.642, 2.234, 21.017], [8.485, 0.12, 18.384], [9.506, 9.742, 20.731], [9.406, 6.06, 20.662], [2.518, 3.27, 18.046], [0.423, 6.33, 14.569], [8.423, 2.396, 24.791], [5.611, 5.894, 24.724], [0.363, 2.393, 24.734], [2.852, 4.142, 22.975], [0.137, 2.59, 17.06], [9.664, 8.34, 10.464], [4.185, 8.554, 18.168], [3.65, 8.768, 15.043], [3.569, 3.02, 14.551], [2.38, 6.214, 12.623], [1.034, 8.304, 18.832], [0.353, 0.282, 16.277], [5.012, 9.772, 15.075], [5.504, 6.563, 15.818], [4.243, 6.518, 19.966], [8.256, 1.666, 15.734], [9.112, 7.912, 18.911], [6.696, 5.977, 21.134], [4.189, 1.219, 20.793], [3.4, 0.526, 18.514], [5.868, 6.934, 13.058], [10.25, 3.393, 14.764], [0.762, 0.445, 18.775], [3.635, 2.546, 12.774], [7.921, 6.516, 14.65], [0.645, 4.768, 16.701], [9.9, 1.777, 15.396], [9.536, 7.411, 14.644], [6.045, 4.984, 18.499], [8.116, 4.136, 19.699]]}, "structure_after_r2SCAN": {"cell_angstrom": [10.5, 10.5, 30.0], "elements": "Si Si O O O O O Si O O Si O O O Si O O O Si O O Si Si O O O O Si O O O O Si O Si O Si O Si O O O O O Si O Si Si Si O O Si Si O O O O O O Si O O O O O Si O Si Si O Si O O O O Hf O Hf Hf Hf O O O O O O Hf Hf Hf O O O Hf Hf Hf O O O O O Hf O O O O Hf Hf O O Hf O Hf O O O Hf Hf O O O Hf Hf O O Hf O Hf Hf O Hf O Hf O O O O O O O O O O O O O La O O Mo La O O Mo O O O O O La O O O O O O La Mo Mo O O", "tags": "00011101010000001100100100011011000111101101111110000000010110110001011022212212211211211212211211212222111122221212121212111122212211111111222211111111111111111111111111", "positions_angstrom": [[7.484, 8.54, 6.173], [7.099, 0.85, 6.162], [1.597, 6.34, 5.831], [6.23, 9.206, 11.583], [5.147, 6.911, 10.696], [8.496, 0.165, 11.646], [4.735, 9.194, 8.84], [2.229, 9.66, 11.575], [6.748, 2.186, 5.295], [10.043, 2.3, 11.37], [2.865, 2.581, 6.298], [6.34, 3.605, 7.406], [8.898, 7.745, 6.22], [1.711, 3.65, 5.861], [1.023, 4.974, 6.472], [5.766, 0.5, 7.061], [7.855, 7.316, 10.84], [10.246, 2.684, 20.42], [5.43, 6.338, 5.936], [4.28, 2.982, 5.658], [5.932, 1.208, 11.7], [6.027, 9.98, 8.312], [9.657, 0.68, 7.992], [6.699, 0.752, 19.108], [5.428, 6.012, 7.552], [2.886, 7.628, 7.788], [1.308, 4.886, 8.074], [6.43, 7.589, 11.502], [1.04, 6.424, 10.506], [9.919, 5.189, 6.28], [6.802, 0.219, 9.513], [5.949, 4.403, 14.34], [6.574, 5.019, 8.188], [10.076, 2.051, 8.786], [5.82, 3.424, 5.865], [1.679, 3.097, 10.115], [6.923, 0.086, 11.117], [4.383, 4.907, 12.045], [5.618, 10.676, 18.025], [6.456, 7.503, 5.507], [4.158, 2.277, 10.178], [9.984, 4.49, 9.777], [7.07, 8.876, 7.721], [2.286, 8.465, 12.624], [4.905, 5.274, 10.557], [6.278, 4.783, 9.771], [6.855, 7.581, 14.486], [4.362, 1.533, 11.578], [9.963, 0.852, 12.084], [3.097, 2.569, 7.897], [2.08, 8.963, 5.701], [1.762, 10.338, 6.532], [2.645, 7.499, 6.183], [8.332, 1.097, 7.181], [2.472, 10.2, 7.976], [7.482, 9.965, 5.361], [10.321, 6.966, 8.231], [2.378, 8.879, 10.126], [4.007, 6.961, 5.494], [0.466, 5.686, 9.215], [3.374, 0.27, 11.639], [2.395, 1.121, 5.777], [9.521, 9.982, 9.04], [3.686, 4.754, 9.55], [0.201, 0.15, 6.861], [9.241, 6.435, 7.11], [7.943, 5.784, 7.801], [0.058, 2.97, 9.993], [3.154, 8.936, 8.709], [0.681, 10.338, 11.526], [3.124, 3.219, 9.376], [5.884, 4.93, 5.209], [6.449, 4.879, 22.558], [6.451, 8.38, 22.552], [8.976, 1.386, 22.752], [11.131, 8.588, 20.388], [8.973, 8.384, 22.749], [5.192, 1.379, 24.136], [8.665, 1.172, 19.959], [10.442, 4.882, 24.148], [3.722, 8.376, 22.743], [7.23, 9.195, 14.333], [2.622, 6.989, 20.734], [1.202, 1.392, 22.554], [2.648, 2.976, 20.924], [1.419, 5.08, 19.179], [5.194, 4.877, 24.141], [6.998, 4.89, 20.182], [10.886, 10.191, 17.64], [6.482, 3.131, 24.515], [3.714, 6.42, 17.856], [1.198, 4.88, 22.564], [10.442, 8.383, 24.136], [6.633, 8.555, 20.438], [10.621, 4.76, 20.535], [4.043, 3.125, 24.57], [5.1, 4.25, 20.091], [9.85, 8.347, 13.289], [1.234, 10.134, 24.498], [10.169, 1.007, 13.656], [2.61, 10.13, 23.031], [1.2, 8.378, 22.554], [3.726, 1.383, 22.745], [4.043, 10.127, 24.556], [6.596, 1.698, 14.175], [1.338, 1.454, 20.466], [2.778, 2.154, 17.168], [7.318, 8.153, 18.542], [9.292, 6.638, 24.569], [10.446, 1.384, 24.139], [6.453, 1.39, 22.556], [2.606, 3.13, 23.044], [6.449, 0.275, 16.646], [6.482, 10.131, 24.503], [4.101, 2.604, 15.585], [7.858, 6.632, 23.041], [3.602, 8.658, 19.818], [8.974, 4.883, 22.761], [10.261, 9.028, 15.965], [4.044, 6.632, 24.567], [3.465, 5.272, 19.475], [7.861, 10.134, 23.04], [9.983, 6.489, 16.961], [7.883, 10.054, 20.981], [8.97, 6.841, 18.601], [3.209, 5.014, 14.527], [5.191, 8.377, 24.131], [2.606, 6.627, 23.043], [9.295, 10.133, 24.567], [5.657, 7.15, 17.687], [1.233, 6.634, 24.515], [7.858, 3.134, 23.046], [2.405, 10.06, 20.936], [5.02, 9.795, 20.652], [7.516, 2.943, 20.782], [9.408, 0.841, 18.19], [10.365, 10.505, 20.55], [10.227, 6.793, 20.46], [3.294, 3.789, 18.086], [0.933, 6.65, 14.622], [9.294, 3.132, 24.575], [6.482, 6.631, 24.508], [1.234, 3.129, 24.518], [3.723, 4.879, 22.758], [1.157, 3.243, 16.596], [9.795, 8.371, 10.511], [4.924, 9.163, 18.102], [4.506, 10.32, 14.52], [4.415, 3.712, 14.193], [2.415, 6.236, 12.544], [1.859, 8.896, 18.732], [1.191, 0.85, 16.044], [6.154, 10.662, 14.83], [5.854, 7.383, 15.726], [5.091, 7.189, 19.856], [9.099, 2.546, 15.722], [9.89, 8.654, 18.762], [7.569, 6.709, 20.92], [5.089, 1.897, 20.538], [4.377, 1.184, 18.212], [6.286, 7.066, 13.062], [11.104, 3.639, 14.137], [1.701, 1.09, 18.559], [3.969, 2.451, 12.847], [8.283, 6.861, 14.877], [1.582, 5.424, 16.647], [10.635, 2.268, 15.098], [9.973, 7.665, 14.864], [6.884, 5.683, 18.297], [8.97, 4.877, 19.458]]}, "run_times": ["melt and quench of 2 cells with the learned potential PET-MAD, 64 runs (170 atoms): 2,538 to 6,444 s each on 4 vCPUs (AMD EPYC, Intel Xeon).", "r²SCAN relaxation, 128 runs (170 atoms): 143 to 1,009 s each on 16 vCPUs (AMD EPYC, Intel Xeon).", "HSE06 single point, 4 runs (170 atoms): 505 to 1,265 s each on 16 vCPUs (AMD EPYC, Intel Xeon)."]}